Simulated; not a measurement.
{"formula": "Sn2BiTe", "space_group": "I4_1/amd", "property": "relaxed structure and formation energy", "method": {"name": "r²SCAN+rVV10", "program": "our DFT code"}, "notes": ["The values with spin–orbit coupling rest on a further run, with no atom moved. All the others leave it out. In our tests on six compounds, our DFT code and VASP differed by 0.01 eV per atom on average in the coupling's effect on the formation energy.", "The hull is built from a list of measured and predicted phases of these elements, in the same method. Most of those were relaxed by a learned potential and then loosely by DFT, which in a few left the potential's cell as it was.", "Without spin–orbit coupling, which lowers free atoms of Tl, Pb, Bi and Po, the cohesive energy is too high.", "The states at the Fermi level are averaged over about 0.1 eV.", "The formation energy is relative to grey Sn, rhombohedral Bi and trigonal Te.", "Our list of phases has no other structure of this formula, so none was compared."], "structure": {"origin_choice": 2, "cell": {"a": 6.268, "c": 12.63}, "sites": [["Sn", "8e", 0, 0.25, 0.1235], ["Bi", "4a", 0, 0.75, 0.125], ["Te", "4b", 0, 0.25, 0.375]], "relaxed_in": "r²SCAN+rVV10", "before_relaxation": {"source": "a calculated one from the Alexandria database", "space_group": "Pmna", "cell": {"a": 6.354, "b": 6.393, "c": 12.732}, "sites": [["Sn", "4h", 0, 0.2242, 0.1228], ["Sn", "4h", 0, 0.2424, 0.6254], ["Bi", "4h", 0, 0.2764, 0.8747], ["Te", "4h", 0, 0.2373, 0.3736]]}}, "values": {"formation_energy_eV_per_atom": -0.078, "energy_above_hull_meV_per_atom": 63, "cohesive_energy_eV_per_atom": 3.07, "band_gap_eV": 0.0, "states_at_fermi_level_per_eV_per_atom": 0.46, "unenhanced_sommerfeld_coefficient_mJ_per_K2_per_mol_of_atoms": 1.09, "density_g_per_cm3": 7.68, "volume_Å3_per_atom": 31.01, "magnetic_order": "none", "formation_energy_with_spin_orbit_eV_per_atom": -0.068, "band_gap_with_spin_orbit_eV": 0.0, "states_at_fermi_level_with_spin_orbit_per_eV_per_atom": 0.42, "dimensions_of_bonding": 3, "is_polar": false, "nearest_neighbours_Å": {"Sn–Bi": 3.13, "Sn–Te": 3.13}, "neighbours": {"Sn": "3 Bi (2 at 3.13 and 1 at 3.14 Å) and 3 Te (2 at 3.13 and 1 at 3.18 Å)", "Bi": "6 Sn (4 at 3.13 and 2 at 3.14 Å) [octahedron]", "Te": "6 Sn (4 at 3.13 and 2 at 3.18 Å) [TeSn₆ octahedron]"}, "lowest_mixture_of_other_formulas": [{"formula": "SnTe", "space_group": "Fm-3m", "share_of_atoms": 0.5, "formation_energy_eV_per_atom": -0.283, "structure_is_from": "the Materials Project"}, {"formula": "Bi", "share_of_atoms": 0.25}, {"formula": "Sn", "share_of_atoms": 0.25}], "energy_above_that_mixture_meV_per_atom": 63}, "notes_on_the_results": {"notes": ["DFT reaches this structure both by itself and after a learned potential has taken the relaxation's first steps. No distortion of lower symmetry was looked for, except any that an order of spins or orbitals brings, so the crystal may be unstable against one.", "The crystal's relaxation began in space group Pmna with 16 atoms in the primitive cell, and ended within 0.03 Å of the higher symmetry of space group I4_1/amd.", "Through its 3 Te, Sn shares edges with 2 Sn, and corners with 11 Sn (Sn–Te–Sn 90 to 180°). That count leaves out Bi.", "No lower state came from starting with parallel or opposed spins."], "on_the_method": {"known_error": "On compounds with a large volume per atom in our tests, it missed measured formation enthalpies by 0.06 eV per atom and volumes by 1.7% on average. Its competing phases and elements may have used any of our builds. Put on one zero, their energies agreed within 0.13 meV per atom in nine of ten, but about one magnetic run in fifty ended in another state."}}, "run_times": {"relaxation_and_ground_state": ["The learned potential PET-MAD, first guess at the structure, which DFT may not use (16 atoms): 16 s on 4 vCPUs (AMD EPYC).", "Our DFT code, r²SCAN+rVV10 single point, 10 runs: from 10 s (8 atoms, 128 k-points, light settings) to 40 s (16 atoms, 18 k-points, spin-polarised) on 4 vCPUs (Intel Xeon), summing to 3.6 min.", "Our DFT code, r²SCAN+rVV10 single point, 9 runs (spin-polarised, light settings): from 9 s (16 atoms, 64 k-points) to 34 s (32 atoms, 32 k-points) on 16 vCPUs, summing to 2.5 min.", "Our DFT code, r²SCAN+rVV10 relaxation, 6 runs: from 8 s (8 atoms, 147 k-points, 5 steps) to 2.3 min (16 atoms, 72 k-points, 8 steps) on 16 vCPUs, summing to 3.8 min.", "Our DFT code, r²SCAN+rVV10 single point with band energies (8 atoms, 200 k-points, bands at 99 k-points): 10 s on 16 vCPUs (Intel Xeon).", "Our DFT code, r²SCAN+rVV10 single point with density of states (8 atoms, 75 k-points, 600-point k-mesh for the density of states): 21 s on 4 vCPUs (Intel Xeon).", "Our DFT code, r²SCAN+rVV10+SOC single point with density of states (8 atoms, 75 k-points, 600-point k-mesh for the density of states): 19 s on 16 vCPUs (Intel Xeon).", "Together these used 2.1 vCPU-hours."]}}